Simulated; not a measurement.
{"material": "amorphous La₀.₉Ti₀.₁O₁.₅₅ on SiGe", "family": "amorphous insulators on silicon, germanium and other cubic channels", "design": {"channel": "SiGe", "host": "La", "guest": "Ti", "share": 0.1, "nitrogen": 0}, "what": "one periodic stack of amorphous La₀.₉Ti₀.₁O₁.₅₅ and SiGe(001), with two interfaces", "formula": "La38Ti4Ge44O81Si44", "method": "A stack is periodic, with two abrupt interfaces on SiGe(001), and has no native oxide, interlayer, hydrogen or fixed charge. The insulator has just enough extra anions to take the electrons of the faces' cut bonds. The channel is an unstrained, ordered cell of eight atoms, and not a random alloy. The insulator was melted and quenched between the faces by the learned potential PET-MAD, with every mass set to 25 u, under restraints that keep the channel whole, its back bonds free of anions, the anions apart and the film unpolarised. Then r²SCAN relaxed it for up to about eight steps at one k-point, with the channel's inner planes held, and lined up the two sides by the potentials at their atoms. The insulator's edges are medians over 6 cells of the glass alone, which PET-MAD quenched and r²SCAN relaxed. They are from PBE0 with 1/ε∞ of exact exchange, in one snapshot of PET-MAD's zero-point and 300 K vibrations. The channel's edges are HSE06's at r²SCAN's lattice, with the valence edge raised as spin–orbit coupling raises r²SCAN's. The code is our DFT code, but for the channel's lattice and spin–orbit shift and the glass's ε∞, which are VASP's.", "check_against_measurements": {"summary": "This method failed its check, against internal photoemission from one group on 12 channels and photoemission from seven groups on silicon. Between channels, a change in the insulator's conduction edge over the channel's valence edge was 0.68 eV off (root mean square), where 0.5 was allowed and predicting no change gives 0.70. A change of insulator was 0.69 eV off for electrons, against 0.64, and 0.87 for holes, against 0.92. Without silica, both were about twice as far off as predicting no change. Against internal photoemission, the conduction edges of insulators other than silica lay 0.5 eV too low on silicon, on average, and 0.5 eV too high on germanium. Barriers for holes were 0.7 eV too high on average, and Al₂O₃'s and HfO₂'s on silicon 0.9 to 2.3 eV too high. Nine of the alloy channels weren't compared, SiGe among them. The channel's gap, which the barrier for electrons subtracts, is unchecked, as are the density, the permittivity and the bonds.", "properties": {}}, "caveats": ["The potential feels no long-range field, and it sets where the ions near the interface end up, and so the interface's dipole. Melting eight pairs again in r²SCAN moved their mean barriers by up to 0.7 eV, and the standard errors leave that out.", "A stack has a gap if r²SCAN gives it over 0.3 eV at its one k-point. The others are averaged in, and the mean is unsound if they are the majority.", "By our own rule, a cell is partly crystallised if its cations' strongest Bragg peak is over half a perfect crystal's. Glassy ones have 0.15 to 0.4 of it, and some lie between.", "The hybrid's gaps of these glasses can miss those of real films by about 2 eV either way. Silica's is 9.9 eV against a measured 8.9 (Afanas'ev and Stesmans, 2000)."], "this_stack": {"electron_barrier_ev": 2.243, "hole_barrier_ev": 1.99, "r2scan_gap_at_one_k_point_ev": 0.573}, "mean_of_all_stacks": {"electron_barrier_ev": 2.375, "hole_barrier_ev": 1.857, "percent_with_a_gap": 90.0}, "partly_crystallised": false, "strongest_bragg_peak_of_the_cations": 0.285, "mean_atom_of_the_channel_faces": {"bonds_to_insulator_anions": 2.0, "bonds_to_insulator_cations": 0.0, "bonds_along_the_face": 0.0, "share_with_under_four_bonds": 0.062}, "largest_force_left_ev_angstrom": 0.21, "quench_ps": 13.8, "structure_from_learned_potential": {"lattice_angstrom": [[11.106, 0.0, 0.0], [0.0, 11.106, 0.0], [0.0, 0.0, 32.513]], "sites_fractional": [["Si", 0.033, 0.0136, 0.4288], ["Ge", 0.2451, 0.2376, 0.4318], ["Si", 0.9793, 0.4922, 0.432], ["Ge", 0.2769, 0.7712, 0.422], ["Si", 0.4989, 0.9744, 0.427], ["Ge", 0.7737, 0.2618, 0.427], ["Si", 0.5284, 0.5059, 0.4287], ["Ge", 0.7333, 0.7243, 0.4313], ["Si", 0.1236, 0.3814, 0.3904], ["Ge", 0.3901, 0.1241, 0.3867], ["Si", 0.1267, 0.8782, 0.3829], ["Ge", 0.3937, 0.62, 0.3854], ["Si", 0.6285, 0.3726, 0.3841], ["Ge", 0.8911, 0.1196, 0.3862], ["Si", 0.6274, 0.8652, 0.3853], ["Ge", 0.8831, 0.6265, 0.3854], ["Si", 0.008, 0.2538, 0.3435], ["Ge", 0.2523, 0.0064, 0.342], ["Si", 0.0041, 0.7515, 0.3421], ["Ge", 0.2489, 0.5016, 0.3447], ["Si", 0.5052, 0.251, 0.3422], ["Ge", 0.7506, 0.0003, 0.344], ["Si", 0.5056, 0.7494, 0.341], ["Ge", 0.7502, 0.5029, 0.342], ["Si", 0.1223, 0.125, 0.2989], ["Ge", 0.3778, 0.375, 0.2989], ["Si", 0.1223, 0.625, 0.2989], ["Ge", 0.3778, 0.875, 0.2989], ["Si", 0.6223, 0.125, 0.2989], ["Ge", 0.8778, 0.375, 0.2989], ["Si", 0.6223, 0.625, 0.2989], ["Ge", 0.8778, 0.875, 0.2989], ["Si", 0.0027, 0.0, 0.2562], ["Ge", 0.2472, 0.25, 0.2562], ["Si", 0.0027, 0.5, 0.2562], ["Ge", 0.2472, 0.75, 0.2562], ["Si", 0.5027, 0.0, 0.2562], ["Ge", 0.7472, 0.25, 0.2562], ["Si", 0.5027, 0.5, 0.2562], ["Ge", 0.7472, 0.75, 0.2562], ["Si", 0.1223, 0.375, 0.2135], ["Ge", 0.3778, 0.125, 0.2135], ["Si", 0.1223, 0.875, 0.2135], ["Ge", 0.3778, 0.625, 0.2135], ["Si", 0.6223, 0.375, 0.2135], ["Ge", 0.8778, 0.125, 0.2135], ["Si", 0.6223, 0.875, 0.2135], ["Ge", 0.8778, 0.625, 0.2135], ["Si", 0.0027, 0.25, 0.1708], ["Ge", 0.2472, 0.0, 0.1708], ["Si", 0.0027, 0.75, 0.1708], ["Ge", 0.2472, 0.5, 0.1708], ["Si", 0.5027, 0.25, 0.1708], ["Ge", 0.7472, 0.0, 0.1708], ["Si", 0.5027, 0.75, 0.1708], ["Ge", 0.7472, 0.5, 0.1708], ["Si", 0.1223, 0.125, 0.1281], ["Ge", 0.3778, 0.375, 0.1281], ["Si", 0.1223, 0.625, 0.1281], ["Ge", 0.3778, 0.875, 0.1281], ["Si", 0.6223, 0.125, 0.1281], ["Ge", 0.8778, 0.375, 0.1281], ["Si", 0.6223, 0.625, 0.1281], ["Ge", 0.8778, 0.875, 0.1281], ["Si", 0.9957, 0.0061, 0.0856], ["Ge", 0.2418, 0.2557, 0.0847], ["Si", 0.0044, 0.4976, 0.0837], ["Ge", 0.2468, 0.7485, 0.0845], ["Si", 0.5065, 0.998, 0.0848], ["Ge", 0.7519, 0.2442, 0.0835], ["Si", 0.5024, 0.5022, 0.0857], ["Ge", 0.7478, 0.7493, 0.0859], ["Si", 0.1099, 0.3669, 0.037], ["Ge", 0.3909, 0.1401, 0.0461], ["Si", 0.1181, 0.8793, 0.0456], ["Ge", 0.3821, 0.627, 0.0416], ["Si", 0.6292, 0.3826, 0.0442], ["Ge", 0.8911, 0.1349, 0.0369], ["Si", 0.622, 0.8673, 0.0414], ["Ge", 0.8894, 0.6366, 0.0434], ["Si", 0.0475, 0.2241, 0.9783], ["Ge", 0.2485, 0.0159, 0.0113], ["Si", 0.9868, 0.7774, 0.9977], ["Ge", 0.2624, 0.4874, 0.9995], ["Si", 0.492, 0.2833, 0.0013], ["Ge", 0.7678, 0.9759, 0.9996], ["Si", 0.5218, 0.7266, 0.9965], ["Ge", 0.747, 0.5236, 0.0026], ["O", 0.2733, 0.0884, 0.9049], ["O", 0.6118, 0.6147, 0.6511], ["O", 0.6713, 0.2175, 0.6195], ["La", 0.7483, 0.1718, 0.6956], ["La", 0.4073, 0.0404, 0.731], ["La", 0.9658, 0.4845, 0.7093], ["O", 0.8984, 0.1049, 0.5578], ["O", 0.4079, 0.5279, 0.6954], ["La", 0.1775, 0.2702, 0.7888], ["O", 0.9894, 0.5582, 0.4764], ["O", 0.8576, 0.3586, 0.5664], ["O", 0.7664, 0.8606, 0.8571], ["La", 0.1237, 0.114, 0.678], ["La", 0.7146, 0.6961, 0.8128], ["O", 0.9188, 0.7712, 0.5686], ["O", 0.3386, 0.3911, 0.7664], ["O", 0.8765, 0.3883, 0.4403], ["La", 0.0357, 0.6482, 0.6108], ["O", 0.7943, 0.0191, 0.7464], ["O", 0.1224, 0.0985, 0.9859], ["O", 0.0193, 0.4074, 0.7762], ["O", 0.4555, 0.7809, 0.9568], ["O", 0.4462, 0.4518, 0.8864], ["O", 0.2239, 0.1291, 0.7394], ["La", 0.4193, 0.3705, 0.5317], ["O", 0.1879, 0.0193, 0.5454], ["O", 0.812, 0.4784, 0.9552], ["La", 0.6497, 0.5174, 0.9042], ["La", 0.763, 0.4615, 0.5083], ["La", 0.8605, 0.8271, 0.7243], ["O", 0.6352, 0.5959, 0.4472], ["O", 0.9862, 0.9615, 0.4721], ["O", 0.0464, 0.7209, 0.957], ["La", 0.5064, 0.3493, 0.8133], ["O", 0.8465, 0.6084, 0.7552], ["O", 0.6914, 0.943, 0.5727], ["La", 0.3433, 0.633, 0.8857], ["La", 0.3579, 0.0394, 0.5049], ["La", 0.234, 0.9028, 0.9305], ["O", 0.5731, 0.0739, 0.8735], ["O", 0.5385, 0.2442, 0.9563], ["O", 0.7849, 0.91, 0.6653], ["La", 0.7166, 0.1834, 0.9143], ["Ti", 0.2782, 0.4677, 0.722], ["La", 0.5852, 0.8754, 0.8979], ["O", 0.0555, 0.9484, 0.9008], ["O", 0.561, 0.0799, 0.685], ["O", 0.7497, 0.2364, 0.4796], ["O", 0.0916, 0.9253, 0.6398], ["O", 0.8265, 0.5748, 0.8594], ["O", 0.2695, 0.8956, 0.7841], ["O", 0.3963, 0.8334, 0.7096], ["O", 0.57, 0.6789, 0.8719], ["La", 0.0293, 0.4896, 0.9213], ["Ti", 0.9636, 0.3062, 0.6073], ["O", 0.2953, 0.6262, 0.819], ["O", 0.0622, 0.9338, 0.732], ["La", 0.6141, 0.7779, 0.5466], ["O", 0.5705, 0.5535, 0.7882], ["O", 0.4686, 0.7975, 0.6086], ["O", 0.8493, 0.1646, 0.856], ["O", 0.4582, 0.1444, 0.555], ["La", 0.0572, 0.1591, 0.5224], ["La", 0.094, 0.6018, 0.808], ["O", 0.133, 0.1158, 0.4437], ["La", 0.8883, 0.9532, 0.6056], ["La", 0.6959, 0.0625, 0.807], ["La", 0.339, 0.2916, 0.9156], ["La", 0.4134, 0.5932, 0.6249], ["O", 0.1191, 0.0759, 0.8184], ["O", 0.5504, 0.0245, 0.47], ["O", 0.2283, 0.6994, 0.635], ["O", 0.981, 0.4523, 0.633], ["O", 0.4651, 0.3915, 0.6081], ["O", 0.6187, 0.3513, 0.5401], ["La", 0.3741, 0.0383, 0.84], ["La", 0.8466, 0.3645, 0.8223], ["O", 0.4647, 0.4401, 0.4661], ["Ti", 0.1131, 0.9395, 0.7865], ["O", 0.9918, 0.6872, 0.6796], ["O", 0.6988, 0.9992, 0.9511], ["O", 0.0241, 0.8148, 0.8091], ["O", 0.3271, 0.2551, 0.8429], ["La", 0.987, 0.7671, 0.502], ["O", 0.3654, 0.5777, 0.5455], ["O", 0.3795, 0.8904, 0.4404], ["O", 0.2784, 0.2465, 0.4861], ["O", 0.239, 0.5238, 0.9466], ["O", 0.1014, 0.2667, 0.5837], ["O", 0.4911, 0.1364, 0.7879], ["O", 0.8751, 0.8615, 0.9815], ["O", 0.132, 0.2992, 0.9446], ["La", 0.268, 0.9011, 0.6009], ["O", 0.6249, 0.626, 0.9809], ["O", 0.6878, 0.5884, 0.5581], ["O", 0.0387, 0.3666, 0.8639], ["O", 0.6508, 0.7519, 0.73], ["O", 0.7119, 0.2702, 0.7781], ["O", 0.1608, 0.7353, 0.5526], ["La", 0.1842, 0.7806, 0.6983], ["O", 0.3776, 0.3713, 0.9895], ["La", 0.6395, 0.5411, 0.7184], ["La", 0.6864, 0.4317, 0.6117], ["La", 0.9445, 0.7939, 0.8861], ["O", 0.7635, 0.3964, 0.6869], ["O", 0.9358, 0.1895, 0.6496], ["La", 0.4692, 0.1858, 0.6263], ["Ti", 0.2919, 0.7058, 0.5223], ["O", 0.9283, 0.2053, 0.9489], ["O", 0.3102, 0.0591, 0.6529], ["O", 0.1042, 0.6393, 0.878], ["O", 0.7753, 0.7591, 0.4825], ["O", 0.5425, 0.8795, 0.8068], ["O", 0.1713, 0.3647, 0.6997], ["La", 0.0463, 0.153, 0.885], ["La", 0.4318, 0.7366, 0.7768], ["O", 0.2168, 0.7215, 0.4703], ["La", 0.6915, 0.1463, 0.543], ["La", 0.5855, 0.8412, 0.667], ["O", 0.6725, 0.347, 0.8668], ["O", 0.3894, 0.8338, 0.5296], ["O", 0.3664, 0.8557, 0.8807], ["O", 0.1797, 0.5983, 0.7367]]}, "structure_after_r2scan": {"lattice_angstrom": [[11.106, 0.0, 0.0], [0.0, 11.106, 0.0], [0.0, 0.0, 32.513]], "sites_fractional": [["Si", 0.0283, 0.0173, 0.4287], ["Ge", 0.2418, 0.2376, 0.4311], ["Si", 0.9793, 0.4946, 0.4296], ["Ge", 0.274, 0.7727, 0.4209], ["Si", 0.4952, 0.9739, 0.4246], ["Ge", 0.7724, 0.2668, 0.4238], ["Si", 0.5244, 0.5094, 0.4259], ["Ge", 0.7325, 0.7257, 0.429], ["Si", 0.1254, 0.382, 0.3899], ["Ge", 0.3876, 0.1264, 0.3863], ["Si", 0.1238, 0.8795, 0.3834], ["Ge", 0.3896, 0.6238, 0.384], ["Si", 0.6262, 0.3741, 0.3827], ["Ge", 0.8871, 0.1206, 0.3854], ["Si", 0.6259, 0.8653, 0.3839], ["Ge", 0.8823, 0.6286, 0.3838], ["Si", 0.0075, 0.2533, 0.3432], ["Ge", 0.2513, 0.0061, 0.3419], ["Si", 0.004, 0.7532, 0.3413], ["Ge", 0.2488, 0.5012, 0.3435], ["Si", 0.5038, 0.2512, 0.3414], ["Ge", 0.7499, 0.9998, 0.3429], ["Si", 0.5045, 0.7495, 0.3399], ["Ge", 0.7498, 0.5028, 0.3411], ["Si", 0.1223, 0.125, 0.2989], ["Ge", 0.3778, 0.375, 0.2989], ["Si", 0.1223, 0.625, 0.2989], ["Ge", 0.3778, 0.875, 0.2989], ["Si", 0.6223, 0.125, 0.2989], ["Ge", 0.8778, 0.375, 0.2989], ["Si", 0.6223, 0.625, 0.2989], ["Ge", 0.8778, 0.875, 0.2989], ["Si", 0.0027, 0.0, 0.2562], ["Ge", 0.2472, 0.25, 0.2562], ["Si", 0.0027, 0.5, 0.2562], ["Ge", 0.2472, 0.75, 0.2562], ["Si", 0.5027, 0.0, 0.2562], ["Ge", 0.7472, 0.25, 0.2562], ["Si", 0.5027, 0.5, 0.2562], ["Ge", 0.7472, 0.75, 0.2562], ["Si", 0.1223, 0.375, 0.2135], ["Ge", 0.3778, 0.125, 0.2135], ["Si", 0.1223, 0.875, 0.2135], ["Ge", 0.3778, 0.625, 0.2135], ["Si", 0.6223, 0.375, 0.2135], ["Ge", 0.8778, 0.125, 0.2135], ["Si", 0.6223, 0.875, 0.2135], ["Ge", 0.8778, 0.625, 0.2135], ["Si", 0.0027, 0.25, 0.1708], ["Ge", 0.2472, 0.0, 0.1708], ["Si", 0.0027, 0.75, 0.1708], ["Ge", 0.2472, 0.5, 0.1708], ["Si", 0.5027, 0.25, 0.1708], ["Ge", 0.7472, 0.0, 0.1708], ["Si", 0.5027, 0.75, 0.1708], ["Ge", 0.7472, 0.5, 0.1708], ["Si", 0.1223, 0.125, 0.1281], ["Ge", 0.3778, 0.375, 0.1281], ["Si", 0.1223, 0.625, 0.1281], ["Ge", 0.3778, 0.875, 0.1281], ["Si", 0.6223, 0.125, 0.1281], ["Ge", 0.8778, 0.375, 0.1281], ["Si", 0.6223, 0.625, 0.1281], ["Ge", 0.8778, 0.875, 0.1281], ["Si", 0.9926, 0.007, 0.0852], ["Ge", 0.2402, 0.2555, 0.0832], ["Si", 0.0041, 0.4964, 0.084], ["Ge", 0.2478, 0.7467, 0.0852], ["Si", 0.5051, 0.9973, 0.0854], ["Ge", 0.7503, 0.2453, 0.0833], ["Si", 0.4987, 0.5033, 0.0857], ["Ge", 0.7467, 0.7501, 0.0869], ["Si", 0.1042, 0.3671, 0.0355], ["Ge", 0.3974, 0.1356, 0.0418], ["Si", 0.1082, 0.8657, 0.0459], ["Ge", 0.376, 0.6245, 0.0407], ["Si", 0.6244, 0.3822, 0.0442], ["Ge", 0.883, 0.1316, 0.0353], ["Si", 0.6192, 0.8655, 0.0433], ["Ge", 0.882, 0.6314, 0.0446], ["Si", 0.0281, 0.2202, 0.9789], ["Ge", 0.2159, 0.0359, 0.0249], ["Si", 0.9726, 0.7681, 0.9972], ["Ge", 0.2533, 0.4866, 0.9983], ["Si", 0.4883, 0.2921, 0.9988], ["Ge", 0.7587, 0.972, 0.0002], ["Si", 0.5172, 0.7296, 0.9992], ["Ge", 0.7376, 0.5243, 0.0022], ["O", 0.2635, 0.0871, 0.9074], ["O", 0.6009, 0.6122, 0.6508], ["O", 0.6941, 0.233, 0.6131], ["La", 0.746, 0.1691, 0.6999], ["La", 0.3854, 0.0507, 0.7251], ["La", 0.945, 0.4822, 0.7051], ["O", 0.9037, 0.1211, 0.5646], ["O", 0.3926, 0.5481, 0.6998], ["La", 0.1557, 0.256, 0.7855], ["O", 0.9887, 0.5622, 0.4735], ["O", 0.8589, 0.3503, 0.5529], ["O", 0.7534, 0.8482, 0.8615], ["La", 0.1355, 0.1636, 0.6611], ["La", 0.691, 0.6919, 0.8159], ["O", 0.9243, 0.7796, 0.569], ["O", 0.3089, 0.3861, 0.7632], ["O", 0.8774, 0.3903, 0.4369], ["La", 0.0228, 0.6339, 0.6077], ["O", 0.7728, 0.0083, 0.7488], ["O", 0.1162, 0.0964, 0.987], ["O", 0.0011, 0.3933, 0.7706], ["O", 0.4482, 0.7948, 0.9621], ["O", 0.4289, 0.4425, 0.8822], ["O", 0.1992, 0.1386, 0.7279], ["La", 0.4209, 0.3768, 0.5302], ["O", 0.1912, 0.0285, 0.5447], ["O", 0.8003, 0.4757, 0.9553], ["La", 0.6334, 0.5026, 0.9042], ["La", 0.7638, 0.4691, 0.5044], ["La", 0.8378, 0.8178, 0.7246], ["O", 0.6324, 0.5987, 0.4438], ["O", 0.9828, 0.9678, 0.4726], ["O", 0.0306, 0.7064, 0.9576], ["La", 0.4805, 0.3464, 0.813], ["O", 0.8254, 0.6045, 0.7518], ["O", 0.6937, 0.9525, 0.5703], ["La", 0.3269, 0.6298, 0.8832], ["La", 0.365, 0.0433, 0.5049], ["La", 0.2276, 0.9114, 0.9366], ["O", 0.5536, 0.0663, 0.874], ["O", 0.5368, 0.2606, 0.9536], ["O", 0.7683, 0.9098, 0.6656], ["La", 0.7038, 0.1745, 0.9122], ["Ti", 0.2578, 0.4774, 0.7202], ["La", 0.5698, 0.8684, 0.9], ["O", 0.0507, 0.9411, 0.904], ["O", 0.5562, 0.0962, 0.6848], ["O", 0.742, 0.2417, 0.4754], ["O", 0.0942, 0.9437, 0.6413], ["O", 0.808, 0.561, 0.8599], ["O", 0.2549, 0.8911, 0.783], ["O", 0.3749, 0.8463, 0.7045], ["O", 0.554, 0.6705, 0.8771], ["La", 0.0122, 0.4786, 0.9193], ["Ti", 0.9274, 0.2848, 0.602], ["O", 0.2803, 0.6216, 0.8166], ["O", 0.0325, 0.9043, 0.7391], ["La", 0.6145, 0.785, 0.5475], ["O", 0.5533, 0.545, 0.7897], ["O", 0.4612, 0.7951, 0.6078], ["O", 0.8335, 0.1563, 0.8546], ["O", 0.4685, 0.155, 0.5509], ["La", 0.0613, 0.1649, 0.524], ["La", 0.0799, 0.5846, 0.8074], ["O", 0.1263, 0.1215, 0.4425], ["La", 0.8851, 0.9568, 0.61], ["La", 0.6708, 0.0579, 0.8066], ["La", 0.3221, 0.29, 0.9137], ["La", 0.3996, 0.5916, 0.6261], ["O", 0.1023, 0.0631, 0.8176], ["O", 0.5504, 0.0227, 0.467], ["O", 0.211, 0.697, 0.6332], ["O", 0.9209, 0.4423, 0.6262], ["O", 0.4619, 0.3958, 0.6077], ["O", 0.6169, 0.3673, 0.5377], ["La", 0.354, 0.0265, 0.84], ["La", 0.8267, 0.3569, 0.8203], ["O", 0.4576, 0.4461, 0.4631], ["Ti", 0.0949, 0.918, 0.7902], ["O", 0.9712, 0.6867, 0.6735], ["O", 0.6864, 0.9953, 0.9526], ["O", 0.0133, 0.795, 0.816], ["O", 0.3002, 0.2478, 0.8422], ["La", 0.9855, 0.7711, 0.5022], ["O", 0.3643, 0.5805, 0.5453], ["O", 0.3752, 0.8925, 0.4385], ["O", 0.2731, 0.2479, 0.4853], ["O", 0.2296, 0.5159, 0.9453], ["O", 0.0846, 0.2676, 0.59], ["O", 0.4615, 0.1244, 0.7866], ["O", 0.8672, 0.859, 0.9821], ["O", 0.113, 0.2917, 0.9442], ["La", 0.2637, 0.9018, 0.6008], ["O", 0.6181, 0.6294, 0.9815], ["O", 0.7039, 0.6005, 0.5565], ["O", 0.0206, 0.3569, 0.8607], ["O", 0.6213, 0.7488, 0.731], ["O", 0.6894, 0.2596, 0.7769], ["O", 0.1596, 0.7366, 0.5504], ["La", 0.1598, 0.7904, 0.6951], ["O", 0.3662, 0.3679, 0.9898], ["La", 0.6234, 0.5354, 0.7199], ["La", 0.6916, 0.4507, 0.6098], ["La", 0.9374, 0.7849, 0.8867], ["O", 0.7507, 0.3912, 0.6914], ["O", 0.9239, 0.181, 0.6505], ["La", 0.4874, 0.1912, 0.6229], ["Ti", 0.2917, 0.7078, 0.5212], ["O", 0.913, 0.1933, 0.9481], ["O", 0.3199, 0.0756, 0.6431], ["O", 0.0911, 0.622, 0.8776], ["O", 0.7752, 0.7595, 0.4799], ["O", 0.5246, 0.8597, 0.8111], ["O", 0.1628, 0.39, 0.6862], ["La", 0.0316, 0.1442, 0.8835], ["La", 0.4111, 0.7342, 0.7717], ["O", 0.2164, 0.7205, 0.4689], ["La", 0.6988, 0.1602, 0.5407], ["La", 0.5686, 0.8388, 0.6674], ["O", 0.6549, 0.3363, 0.8648], ["O", 0.3887, 0.837, 0.5282], ["O", 0.3439, 0.849, 0.8851], ["O", 0.1571, 0.6031, 0.7361]]}, "definitions": "The barrier for holes is the channel's valence edge less the insulator's, and that for electrons is the insulator's conduction edge less the channel's. By our own rule, the glass's valence edge passes over one filled level for every 20 anions, which in oxides usually puts it 0.2 to 0.7 eV under the highest, and with nitrogen can put it further. Its conduction edge passes over up to as many empty levels that are spread over fewer than ten atoms.", "run_times": ["r²SCAN and HSE06 on the channel's crystal in our DFT code (8 atoms): 40 s on 16 vCPUs (AMD EPYC).", "melt, quench and vibrations of the glass with PET-MAD, 6 runs (92 atoms): 1,781 to 1,910 s each on 4 vCPUs (AMD EPYC).", "r²SCAN relaxation of the glass in our DFT code, 6 runs (92 atoms): 167 to 620 s each on 16 vCPUs (AMD EPYC).", "levels of the glass in our DFT code, once with HSE06 and twice with dielectric-dependent PBE0, 6 runs (92 atoms): 241 to 458 s each on 16 vCPUs (AMD EPYC, Intel Xeon).", "melt and quench of the insulator on the channel with PET-MAD, 10 runs (211 atoms): 438 to 1,113 s each on 16 vCPUs (AMD EPYC, Intel Xeon).", "r²SCAN relaxation of the stack in our DFT code, 10 runs (211 atoms): 295 to 968 s each on 16 vCPUs (Intel Xeon)."]}